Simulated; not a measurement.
{"formula": "C8H11NO7", "space_group": "P-1", "property": "dielectric response", "method": {"name": "r²SCAN perturbation theory for the field, and r²SCAN+rVV10 finite displacements for the vibrations, at 0 K", "program": "dft"}, "notes": ["Any group that turns in the real crystal, and would add to the static permittivity, is held here in one orientation.", "The indices and the reflectance, at normal incidence, hold well below the gap and above the vibrations, and the polarisability is by Clausius and Mossotti's relation. A single permittivity is a mean over directions, and the single index and the reflectance follow from the mean electronic permittivity. The principal indices are listed lowest first, and the birefringence is their spread.", "Tensors have x along a and y in the plane of a and b, and a Born tensor is that of the atom at its site's listed position, with a row for each direction of the field. An element's sites are numbered in the structure's order.", "The listed frequencies are harmonic, at Γ and transverse, with each degenerate set given once. Stability away from Γ wasn't calculated.", "The remaining notes are on the crystal's structure and ground state.", "The gap in r²SCAN+rVV10 is typically 20 to 30% too narrow, by our tests."], "caution": "Some of these results are doubtful; see the notes after them.", "values": {"static_permittivity": 5.8, "electronic_permittivity": 2.82, "ionic_permittivity": 2.99, "refractive_index": 1.68, "principal_refractive_indices": [1.473, 1.702, 1.838], "birefringence": 0.365, "reflectance_below_the_gap": 0.064, "electronic_polarisability_Å3_per_formula_unit": 19.9, "static_permittivity_tensor": [[5.37, 0.09, 0.01], [0.09, 4.95, 0.7], [0.01, 0.7, 7.1]], "electronic_permittivity_tensor": [[2.23, -0.17, 0.09], [-0.17, 3.06, 0.26], [0.09, 0.26, 3.16]], "born_charges_e": [{"site": "C1", "mean": 1.91, "tensor": [[0.74, -0.45, 0.34], [-0.33, 1.97, 0.61], [0.38, 0.28, 3.01]]}, {"site": "C2", "mean": -0.4, "tensor": [[-0.03, 0.03, -0.01], [0.11, -0.61, -0.23], [0.12, -0.85, -0.55]]}, {"site": "C3", "mean": -0.05, "tensor": [[-0.15, 0.04, 0.14], [-0.03, -0.18, -0.33], [-0.13, 0.64, 0.19]]}, {"site": "C4", "mean": 0.51, "tensor": [[0.17, -0.38, -0.04], [-0.31, 1.56, -0.24], [0.1, -0.7, -0.22]]}, {"site": "C5", "mean": 0.56, "tensor": [[0.26, -0.43, 0.06], [-0.37, 1.67, -0.28], [0.15, -0.64, -0.26]]}, {"site": "C6", "mean": -0.08, "tensor": [[-0.27, 0.11, 0.11], [-0.03, -0.17, -0.33], [-0.14, 0.59, 0.19]]}, {"site": "C7", "mean": -0.43, "tensor": [[-0.12, 0.01, -0.05], [0.13, -0.59, -0.15], [0.11, -0.87, -0.58]]}, {"site": "C8", "mean": 2.05, "tensor": [[0.57, -0.33, 0.32], [-0.41, 2.21, 0.52], [0.42, 0.26, 3.36]]}, {"site": "H1", "mean": 0.51, "tensor": [[0.49, 0.05, -0.15], [0.19, 0.48, -0.27], [-0.25, -0.13, 0.57]]}, {"site": "H2", "mean": 0.13, "tensor": [[0.19, 0.03, -0.03], [0.03, 0.12, 0.02], [-0.02, 0.02, 0.08]]}, {"site": "H3", "mean": 0.59, "tensor": [[0.62, 0.23, 0.1], [0.48, 0.79, 0.17], [0.17, 0.16, 0.38]]}, {"site": "H4", "mean": 0.53, "tensor": [[0.3, -0.04, -0.01], [-0.06, 0.76, 0.26], [-0.02, 0.22, 0.54]]}, {"site": "H5", "mean": 0.6, "tensor": [[0.54, -0.28, 0.25], [-0.28, 0.56, -0.19], [0.38, -0.36, 0.72]]}, {"site": "H6", "mean": 1.25, "tensor": [[0.34, 0.05, 0], [-0.02, 1.27, 1.11], [-0.07, 1.82, 2.15]]}, {"site": "H7", "mean": 0.62, "tensor": [[0.36, -0.03, -0.02], [0.01, 0.59, 0.09], [-0.04, 0.21, 0.9]]}, {"site": "H8", "mean": 0.5, "tensor": [[0.48, -0.08, -0.01], [-0.08, 0.43, -0.04], [-0.02, -0.1, 0.6]]}, {"site": "H9", "mean": 0.66, "tensor": [[0.34, -0.01, 0.04], [0.05, 0.68, 0.22], [0, 0.17, 0.96]]}, {"site": "H10", "mean": 0.58, "tensor": [[0.51, -0.07, 0.24], [-0.14, 0.38, -0.27], [0.22, -0.15, 0.85]]}, {"site": "H11", "mean": 0.14, "tensor": [[0.21, 0.01, -0.03], [0.02, 0.13, 0.05], [-0.03, 0.04, 0.09]]}, {"site": "O1", "mean": -1.21, "tensor": [[-0.66, 0.34, -0.06], [0.24, -1.73, -0.14], [-0.13, -0.01, -1.23]]}, {"site": "O2", "mean": -1.62, "tensor": [[-0.63, 0.08, -0.3], [0.1, -1.14, -0.62], [-0.27, -0.78, -3.09]]}, {"site": "O3", "mean": -1.18, "tensor": [[-0.64, 0.28, -0.1], [0.17, -1.85, 0.39], [0, 0.31, -1.06]]}, {"site": "O4", "mean": -1.06, "tensor": [[-0.91, 0.11, -0.07], [0.12, -0.96, 0.11], [-0.01, 0.09, -1.31]]}, {"site": "O5", "mean": -1.11, "tensor": [[-0.53, 0.36, -0.14], [0.26, -2.0, 0.21], [-0.1, 0.22, -0.82]]}, {"site": "O6", "mean": -1.8, "tensor": [[-0.75, 0.15, -0.37], [0.2, -1.32, -0.46], [-0.48, -0.48, -3.32]]}, {"site": "O7", "mean": -1.43, "tensor": [[-0.75, 0.19, -0.11], [0.11, -2.13, -0.25], [-0.2, 0, -1.39]]}, {"site": "N", "mean": -0.79, "tensor": [[-0.67, 0.03, -0.1], [-0.16, -0.92, 0.03], [-0.14, 0.03, -0.77]]}], "infrared_active_frequencies_cm-1": [77, 86, 94, 111, 115, 131, 136, 155, 169, 190, 200, 202, 234, 242, 267, 335, 348, 371, 381, 398, 400, 431, 440, 450, 474, 495, 510, 524, 547, 585, 605, 653, 710, 723, 771, 801, 812, 817, 851, 870, 897, 903, 904, 1073, 1133, 1155, 1216, 1236, 1242, 1306, 1351, 1375, 1406, 1411, 1437, 1459, 1482, 1493, 1516, 1549, 1576, 1611, 1633, 1663, 1688, 1732, 1755, 2052, 3048, 3069, 3174, 3191, 3209, 3229, 3254, 3385, 3607, 3760], "permittivity_that_each_adds": [0.34, 0.02, 0.08, 0.02, 0.1, 0.11, 0.02, 0.14, 0.24, 0.01, 0.02, 0.19, 0.17, 0.07, 0.05, 0.0, 0.03, 0.12, 0.11, 0.04, 0.08, 0.01, 0.02, 0.07, 0.03, 0.03, 0.02, 0.05, 0.01, 0.05, 0.0, 0.04, 0.0, 0.0, 0.04, 0.0, 0.0, 0.01, 0.04, 0.02, 0.0, 0.0, 0.0, 0.0, 0.0, 0.01, 0.03, 0.0, 0.17, 0.0, 0.04, 0.05, 0.01, 0.0, 0.02, 0.01, 0.02, 0.02, 0.01, 0.0, 0.0, 0.0, 0.0, 0.01, 0.0, 0.0, 0.0, 0.13, 0.01, 0.01, 0.01, 0.0, 0.0, 0.0, 0.01, 0.0, 0.0, 0.0], "other_optical_frequencies_cm-1": [60, 70, 78, 87, 98, 104, 111, 119, 123, 142, 162, 170, 189, 201, 225, 232, 241, 261, 337, 354, 359, 375, 399, 403, 409, 444, 451, 463, 493, 508, 533, 549, 597, 614, 654, 703, 728, 770, 797, 817, 821, 867, 881, 893, 906, 931, 1075, 1134, 1173, 1209, 1239, 1248, 1317, 1360, 1394, 1407, 1412, 1437, 1463, 1478, 1504, 1510, 1549, 1579, 1612, 1637, 1649, 1695, 1729, 1752, 2029, 3037, 3072, 3172, 3191, 3209, 3222, 3251, 3386, 3612, 3761], "highest_polar_longitudinal_frequency_cm-1": 3766}, "structure": {"cell": {"a": 6.582, "b": 8.942, "c": 9.278, "alpha": 100.55, "beta": 109.94, "gamma": 112.3}, "sites": [["C", "2i", 0.0403, 0.2101, 0.3066], ["C", "2i", 0.175, 0.3838, 0.4347], ["C", "2i", 0.1869, 0.5286, 0.395], ["C", "2i", 0.2908, 0.4024, 0.6004], ["C", "2i", 0.3095, 0.6914, 0.5167], ["C", "2i", 0.4136, 0.5642, 0.7219], ["C", "2i", 0.4265, 0.7096, 0.6826], ["C", "2i", 0.4343, 0.1168, 0.1861], ["H", "2i", 0.0861, 0.238, 0.7687], ["H", "2i", 0.1008, 0.5144, 0.2673], ["H", "2i", 0.1284, 0.8157, 0.165], ["H", "2i", 0.123, 0.3844, 0.9327], ["H", "2i", 0.1511, 0.2063, 0.9456], ["H", "2i", 0.1805, 0.9315, 0.9255], ["H", "2i", 0.1931, 0.1626, 0.5396], ["H", "2i", 0.3005, 0.7067, 0.0042], ["H", "2i", 0.4075, 0.9289, 0.5782], ["H", "2i", 0.4387, 0.6815, 0.1607], ["H", "2i", 0.4979, 0.5772, 0.8492], ["O", "2i", 0.0421, 0.0824, 0.3404], ["O", "2i", 0.0808, 0.8004, 0.843], ["O", "2i", 0.2828, 0.2641, 0.6448], ["O", "2i", 0.2991, 0.6191, 0.0519], ["O", "2i", 0.3112, 0.8269, 0.4726], ["O", "2i", 0.3126, 0.1032, 0.0399], ["O", "2i", 0.4391, 0.9893, 0.224], ["N", "2i", 0.0574, 0.2549, 0.8709]], "relaxed_in": "r²SCAN+rVV10", "starting_structure": "a measured one from the Crystallography Open Database"}, "ground_state": {"method": "r²SCAN+rVV10", "program": "dft", "energy_above_hull_meV_per_atom": 108, "magnetic_order": "none"}, "notes_on_the_results": {"notes": ["Of the 2.99 that the ions add to the mean permittivity, 0.34 comes from the vibration at 77 cm⁻¹ (kinetic energy 81% O and 11% C) and 0.24 from that at 169 cm⁻¹ (37% O, 34% N, 15% C and 13% H). The polar vibrations' mean frequency, weighted by what each adds and taken over inverse squares, is 162 cm⁻¹.", "The lowest optical vibration's kinetic energy is 53% O and 40% C, and the highest one's 94% H.", "A proton lies in a short hydrogen bond, which harmonic vibrations describe poorly.", "The structure's symmetry forbids piezoelectricity."], "on_the_method": {"known_error": "In our tests against measurements, in r²SCAN, electronic permittivities of main-group and closed-shell compounds were typically 4% too high (65 crystals), and static ones under 20 were 4% off (85, mostly measured at room temperature), but no tested crystal was molecular or hydrogen-bonded."}}, "run_times": {"this_property": ["r²SCAN+rVV10 finite-difference Γ-point phonons with their ground state (54 atoms, 36 k-points): 30 min on 16 vCPUs (Intel Xeon).", "r²SCAN DFPT permittivity and Born charges with their ground state (54 atoms, 36 k-points, further k-points of its own for the field's response): 68 s on 16 vCPUs (Intel Xeon).", "Together these used 8.3 vCPU-hours."]}}